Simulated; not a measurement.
{"formula": "GdCoAl4Si2", "space_group": "P4/mmm", "property": "orbital make-up of the electronic states", "method": {"name": "r²SCAN, with Löwdin's projections of the states", "program": "our DFT code", "known_error": "In our tests on 61 crystals, our DFT code and VASP agreed within 0.05 eV on a centre and 1 point on a share nine times in ten, but another choice of orbitals often changes a share by 10 to 60% of itself, and typically moves a centre by 0.1 eV, or by 0.3 for an early metal's d and 0.7 for a metal's p."}, "notes": ["Our DFT code projects the states on free atoms' orbitals, made orthogonal by Löwdin's method, and our own script averages over energy, so counts and shares are approximate.", "A shell's centre is the mean energy of the middle 80% of its filled states, over all its element's atoms, and its marks are the means around their 10% and 90% points. Its count includes its share of the bonds, so a formally empty shell has one too.", "r²SCAN puts Gd's filled 4f states about 3 eV too high, and its empty ones too low.", "Energies are from the Fermi level, and states are counted down to −12 eV, or −17 for Gd 5d, Al 3p and Si 3p. A shell may have gaps between its marks, so its centre is a mean and needn't be a level. Weight in a distant band can pull a mark far out, and the centre too.", "Densities of states are of both spins, and are converged to about 5%, except beside narrow peaks and in dips. Those at the Fermi level are averaged over about 0.1 eV, so beside a steep edge they take in its tail.", "The rest of the states lies in shells that aren't named, such as most elements' outer s, or in no orbital, as between the atoms. Most metals' empty p shells aren't projected on, so their neighbours' counts and shares take in part of that weight.", "The d shell of Gd is wide enough to take in part of the neighbours' states, so its weight in the filled states and at the Fermi level can be too high.", "These states are calculated without spin–orbit coupling, which would split Gd 4f.", "The remaining notes are on the crystal's structure and ground state.", "r²SCAN puts the magnetic metals Cr, Fe and Co too low in energy beside many of their compounds, so one that has been made can seem unstable, most of all where that element is among its competing phases.", "r²SCAN can choose the wrong magnetic order in a metal."], "structure": {"cell": {"a": 4.069, "c": 8.08}, "sites": [["Gd", "1a", 0, 0, 0], ["Co", "1b", 0, 0, 0.5], ["Al", "4i", 0, 0.5, 0.3401], ["Si", "2h", 0.5, 0.5, 0.1422]], "relaxed_in": "r²SCAN", "starting_structure": "a guess, made by putting other elements into another crystal's structure, and relaxing or resizing it with learned potentials"}, "values": {"filled_shells": {"Gd 5d": {"electrons_per_atom": 2.2, "centre_eV": -3.4, "lower_mark_eV": -8.6, "upper_mark_eV": -0.8}, "Gd 4f": {"electrons_per_atom": 7.1, "centre_eV": -5.77, "lower_mark_eV": -5.8, "upper_mark_eV": -5.7}, "Co 3d": {"electrons_per_atom": 8.1, "centre_eV": -1.99, "lower_mark_eV": -3.4, "upper_mark_eV": -1.1}, "Al 3p": {"electrons_per_atom": 2.1, "centre_eV": -4.27, "lower_mark_eV": -9.2, "upper_mark_eV": -1.1}, "Si 3p": {"electrons_per_atom": 3.0, "centre_eV": -4.17, "lower_mark_eV": -7.8, "upper_mark_eV": -1.2}}, "states_at_the_fermi_level_per_eV_per_atom": 0.21, "mean_states_per_eV_per_atom_in_ranges_from_the_fermi_level": {"−1.5 to 0 eV": 0.4, "−0.3 to 0 eV": 0.26, "0 to 0.3 eV": 0.19, "0 to 1.5 eV": 0.86}, "shares_at_the_fermi_level_percent": {"Al 3p": 33, "Si 3p": 21, "Gd 5d": 18, "Co 3d": 7, "Gd 4f": 5, "the rest": 15}, "states_at_the_fermi_level_per_eV_per_atom_of_its_element": {"Gd 5d": 0.3, "Gd 4f": 0.088, "Co 3d": 0.12, "Al 3p": 0.14, "Si 3p": 0.17}}, "ground_state": {"method": "r²SCAN", "program": "our DFT code", "energy_above_hull_meV_per_atom": 14, "magnetic_order": "antiferromagnetic"}, "notes_on_the_results": {"notes": ["Within 1.5 eV of the Fermi level the density of states, per eV and atom and averaged over about 0.1 eV, is highest (2.16) at +1.30 eV. Within 1.5 eV of the Fermi level it is lowest (0.18) at +0.10 eV."]}, "run_times": {"this_property": ["Our DFT code, r²SCAN single point with density of states (16 atoms, 225 k-points, 1,296-point k-mesh for the density of states, spin-polarised): 53 s on 16 vCPUs (Intel Xeon)."]}}